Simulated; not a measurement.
{"formula": "La3RhPt", "space_group": "P2_1/m", "property": "orbital make-up of the electronic states", "method": {"name": "r²SCAN, with Löwdin's projections of the states", "program": "our DFT code", "known_error": "In our tests on 61 crystals, our DFT code and VASP agreed within 0.05 eV on a centre and 1 point on a share nine times in ten, but another choice of orbitals often changes a share by 10 to 60% of itself, and typically moves a centre by 0.1 eV, or by 0.3 for an early metal's d and 0.7 for a metal's p."}, "notes": ["Our DFT code projects the states on free atoms' orbitals, made orthogonal by Löwdin's method, and our own script averages over energy, so counts and shares are approximate.", "A shell's centre is the mean energy of the middle 80% of its filled states, over all its element's atoms, and its marks are the means around their 10% and 90% points. Its count includes its share of the bonds, so a formally empty shell has one too.", "Energies are from the Fermi level, and states are counted down to −12 eV, or −17 for La 5d. A shell may have gaps between its marks, so its centre is a mean and needn't be a level. Weight in a distant band can pull a mark far out, and the centre too.", "Densities of states are of both spins, and are converged to about 5%, except beside narrow peaks and in dips. Those at the Fermi level are averaged over about 0.1 eV, so beside a steep edge they take in its tail.", "The rest of the states lies in shells that aren't named, such as most elements' outer s, or in no orbital, as between the atoms. Most metals' empty p shells aren't projected on, so their neighbours' counts and shares take in part of that weight.", "The d shell of La is wide enough to take in part of the neighbours' states, so its weight in the filled states and at the Fermi level can be too high.", "The f shell of La is empty in the free atom, so its count is mixed in from other states, and its weight in the filled states and at the Fermi level depends much on the projection.", "These states are calculated without spin–orbit coupling, which would split Pt 5d."], "structure": {"cell": {"a": 8.637, "b": 4.015, "c": 8.724, "beta": 103.27}, "sites": [["La", "2e", 0.0083, 0.25, 0.2129], ["La", "2e", 0.6374, 0.25, 0.8954], ["La", "2e", 0.6757, 0.25, 0.4232], ["Rh", "2e", 0.3272, 0.25, 0.3327], ["Pt", "2e", 0.2667, 0.25, 0.8313]], "relaxed_in": "r²SCAN", "starting_structure": "a calculated one from the Alexandria database"}, "values": {"filled_shells": {"La 5d": {"electrons_per_atom": 2.1, "centre_eV": -2.1, "lower_mark_eV": -3.9, "upper_mark_eV": -0.3}, "La 4f": {"electrons_per_atom": 0.2, "centre_eV": -2.26, "lower_mark_eV": -3.6, "upper_mark_eV": -0.3}, "Rh 4d": {"electrons_per_atom": 8.3, "centre_eV": -2.71, "lower_mark_eV": -3.4, "upper_mark_eV": -2.2}, "Pt 5d": {"electrons_per_atom": 8.9, "centre_eV": -3.45, "lower_mark_eV": -3.8, "upper_mark_eV": -2.7}}, "states_at_the_fermi_level_per_eV_per_atom": 0.76, "mean_states_per_eV_per_atom_in_ranges_from_the_fermi_level": {"−1.5 to 0 eV": 0.56, "−0.3 to 0 eV": 0.62, "0 to 0.3 eV": 0.7, "0 to 1.5 eV": 1.17}, "shares_at_the_fermi_level_percent": {"La 5d": 67, "La 4f": 7, "Rh 4d": 4, "Pt 5d": 3, "the rest": 19}, "states_at_the_fermi_level_per_eV_per_atom_of_its_element": {"La 5d": 0.86, "La 4f": 0.086, "Rh 4d": 0.15, "Pt 5d": 0.11}}, "ground_state": {"method": "r²SCAN", "program": "our DFT code", "energy_above_hull_meV_per_atom": 39, "magnetic_order": "none"}, "notes_on_the_results": {"notes": ["Within 1.5 eV of the Fermi level the density of states, per eV and atom and averaged over about 0.1 eV, is highest (1.70) at +1.30 eV. Within 1.5 eV of the Fermi level it is lowest (0.28) at −1.25 eV."]}, "run_times": {"this_property": ["Our DFT code, r²SCAN single point with density of states (10 atoms, 225 k-points, 1,024-point k-mesh for the density of states): 57 s on 16 vCPUs (AMD EPYC)."]}}